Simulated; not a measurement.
{"formula": "ScMn2", "space_group": "Cmcm", "property": "the formation energy and the cohesive energy", "method": {"name": "the RPA on formation and cohesion, starting from the crystal as relaxed in r²SCAN", "program": "VASP 6.6.1", "as_run": ["VASP calculated the energy by the RPA, with exact exchange, on r²SCAN's orbitals, for the structure that r²SCAN relaxed, and moved no atom."], "by_quantity": ["formation energy: RPA; from α-Mn", "cohesive energy: RPA"], "in_general": "Exact exchange plus correlation in the random-phase approximation (RPA), on r²SCAN's orbitals, for the relaxed crystal, its elements and most free atoms, without vibrations. It takes metals and magnets. In our tests it missed 41 measured formation enthalpies by 0.05 eV per atom on average, and r²SCAN by 0.07. Twelve light insulators' cohesive energies were 0.1 to 0.4 eV per atom below the measurements in Goldzak et al. (2022). VASP gives the exchange and correlation energies. In a second check, our DFT code repeats them for the crystal and most elements, but no free atom. Our own scripts combine and extrapolate runs with several cutoffs, k-meshes, boxes and frozen cores.", "caveats": ["In our two tests on magnetic alloys the RPA was no surer than r²SCAN: both came within 0.02 eV per atom of CoPt's measured formation enthalpy, and bound FePt about 0.1 too strongly.", "The error is judged from the changes with the k-mesh and from tests against a second program. The cohesive energy's error also has an allowance for the free atoms, which is largest, and partly a guess, for an open d shell. Both errors leave out the RPA's own error.", "The RPA's orbitals, r²SCAN's and not PBEsol's, were chosen here partly because they matched measured energies and volumes slightly better, in tests that may have included this crystal."]}, "notes": ["VASP calculated the energy by the RPA, with exact exchange, on r²SCAN's orbitals, for the structure that r²SCAN relaxed, and moved no atom.", "In our two tests on magnetic alloys the RPA was no surer than r²SCAN: both came within 0.02 eV per atom of CoPt's measured formation enthalpy, and bound FePt about 0.1 too strongly.", "Each code has its own such shift, which cancels in a formation energy as far as the atoms keep their elements' moments.", "The error is judged from the changes with the k-mesh and from tests against a second program. The cohesive energy's error also has an allowance for the free atoms, which is largest, and partly a guess, for an open d shell. Both errors leave out the RPA's own error. The calculations went as far as 32 k-points for ScMn₂, with reduced cutoffs on the finest mesh."], "structure": {"cell": {"a": 5.269, "b": 8.969, "c": 8.498}, "sites": [["Sc", "8f", 0, 0.3296, 0.0634], ["Mn", "4a", 0, 0, 0], ["Mn", "4c", 0, 0.8122, 0.25], ["Mn", "8g", 0.2488, 0.5684, 0.25]], "relaxed_in": "r²SCAN", "starting_structure": "a calculated one from the Materials Project"}, "values": {"formation_energy_by_the_RPA_in_eV_per_atom": "-0.11 (from α-Mn)", "cohesive_energy_by_the_RPA_in_eV_per_atom": 3.05}, "notes_on_the_results": {"notes": ["Formation energy by the RPA: −0.11 ± 0.06 eV per atom, from hcp Sc (space group P6_3/mmc) and α-Mn (space group I-43m), whose energies were found beforehand. That form of Mn is over our size limit for this set-up of the RPA, so its energy is taken as that of antiferromagnetic γ-Mn (space group I4/mmm), less the 64 meV per atom by which PBE puts that above it. r²SCAN makes the moments of metallic Mn too large, so the magnetic part of its energy is the RPA's on PBEsol's orbitals, which in VASP lowers the metal's energy by 0.03 eV for each Mn atom. Solid Sc is as r²SCAN+rVV10 relaxed it, and Mn as PBE did.", "r²SCAN itself gives a formation energy of −0.131 eV per atom, from antiferromagnetic δ-Mn (space group Im-3m, lower in r²SCAN than its usual form).", "Cohesive energy by the RPA: 3.05 ± 0.12 eV per atom, from free atoms, without zero-point motion. For comparison, it gives 3.9 ± 0.3 for hcp Sc and 2.46 for α-Mn, in eV per atom.", "r²SCAN itself gives a cohesive energy of 3.63 eV per atom. On the same structure as the RPA, exact exchange alone gives −3.1 eV per atom, so that without correlation the crystal wouldn't be bound.", "ScMn₂ was run with spin, in the magnetic order that it was relaxed in, and r²SCAN's orbitals give it up to 3.3 μB on an atom.", "The energy of ScMn₂ is lowered by an estimated 0.02 eV per atom, in step with its pure elements' when their magnetism is taken from PBEsol's orbitals, which give truer moments."], "on_the_method": {"uncertainty_of_the_calculation": {"formation energy": "0.06 eV per atom", "cohesive energy": "0.12 eV per atom"}}}, "run_times": {"this_calculation": ["Choice of k-meshes: 1 s on 4 vCPUs (Intel Xeon).", "VASP, r²SCAN ground state, 2 runs (12 atoms, spin-polarised): 1.9 min (2×2×2 k-mesh) and 54 min (864 k-points) on 16 vCPUs (AMD EPYC).", "VASP, RPA@r²SCAN total energy with its ground state (12 atoms, 2×2×2 k-mesh, 460 eV cutoff, all bands, 307 eV response cutoff, spin-polarised): 5.5 h on 32 vCPUs (AMD EPYC).", "VASP, RPA@r²SCAN total energy at reduced cutoffs with its ground state, 3 runs (12 atoms, 380 eV cutoff, bands to 214 eV, 146 eV response cutoff, spin-polarised): from 26 min (2×2×2 k-mesh) to 2.2 h (32 k-points) on 32 vCPUs, summing to 3.5 h.", "Together these used 303 vCPU-hours."]}}